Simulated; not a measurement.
{"formula": "W5B21", "space_group": "P6_3/m", "property": "relaxed structure and ground state", "method": {"name": "AM05", "program": "VASP 6.6.1", "in_general": "The crystal is relaxed with density functional theory in VASP, a plane-wave PAW code, using AM05, a GGA functional, with spin. DFT starts from a learned potential's guess (PET-MAD or PET-OMat) where that lies near the starting structure, and from the starting structure too where the guess goes far. A few collinear magnetic orders are tried wherever a moment survives, and the relaxation keeps the starting symmetry unless such an order lowers it. All this is at 0 K, for perfectly ordered crystals, without zero-point energy, spin–orbit coupling, a Hubbard U or long-range dispersion forces. VASP gives the energies, forces and stresses, and our own optimiser moves the atoms and the cell, with the stress corrected for the finite cutoff.", "caveats": ["The compound usually called WB₄ is really about WB₄.₂, with triangles of B in place of a third of the W on one site, at random. This is an ordered model of it. Stoichiometric WB₄, made under high pressure, is calculated apart."]}, "values": {"volume_Å3_per_atom": 8.4, "density_g_per_cm3": 8.72, "formation_energy_eV_per_atom": -0.256, "band_gap_eV": 0.0, "magnetic_order": "none"}, "structure": {"cell": {"a": 8.953, "c": 6.289}, "sites": [["W", "2a", 0, 0, 0.25], ["W", "2c", "1/3", "2/3", 0.25], ["W", "6h", -0.0024, 0.3344, 0.25], ["B", "6h", 0.5477, 0.3358, 0.25], ["B", "12i", 0.1106, 0.2227, 0.0019], ["B", "12i", 0.1109, 0.554, -0.0042], ["B", "12i", 0.2197, 0.4439, -0.003]], "relaxed_in": "AM05", "starting_structure": "a guess, made by ordering the partly filled sites of the structure that Lech et al. measured in 2015", "before_relaxation": {"space_group": "P6_3/m", "cell": {"a": 9.008, "c": 6.336}, "sites": [["W", "2a", 0, 0, 0.25], ["W", "2c", "1/3", "2/3", 0.25], ["W", "6h", 0, 0.3333, 0.25], ["B", "6h", 0.5479, 0.3333, 0.25], ["B", "12i", 0.1106, 0.2211, 0], ["B", "12i", 0.1122, 0.5561, 0], ["B", "12i", 0.2228, 0.4455, 0]]}}, "notes_on_the_results": {"notes": ["Relaxed W₅B₂₁: space group P6_3/m, 52 atoms in the primitive cell, 8.40 Å³ per atom, 8.72 g/cm³", "Neighbours: W1 and W2 have 12 B at 2.33 to 2.35 Å and 3 W at 2.99 to 3.01 Å. W3 has 14 B at 2.30 to 2.62 Å and 2 W at 2.99 and 3.01 Å. B1 has 6 B (2 at 1.81, 2 at 1.83 and 2 at 1.86 Å) and 2 W at 2.57 and 2.62 Å. B2 has 3 B (1 at 1.72 and 2 at 1.73 Å) and 4 W (1 at 2.33, 2 at 2.34 and 1 at 2.35 Å). B3 and B4 have 4 B at 1.70 to 1.83 Å and 3 W at 2.30 to 2.35 Å.", "Formation energy: −0.256 eV per atom, from bcc W (space group Im-3m) and α-rhombohedral B (space group R-3m).", "Magnetism: no moments survive from a start with parallel spins.", "Band gap (AM05): none, so it is a metal. The density of states at the Fermi level, averaged over about 0.1 eV, is 0.12 per eV per atom."]}, "run_times": {"this_calculation": ["The learned potential PET-MAD, first guess at the structure, which DFT may not use (52 atoms): 17 s on 4 vCPUs (Intel Xeon).", "VASP, AM05 single point, 2 runs (52 atoms): 1.7 min (12 k-points, spin-polarised, light settings) and 7.2 min (175 k-points) on 32 vCPUs.", "The learned potential PET-OMat, finite-difference Hessian to precondition DFT's relaxation (52 atoms): 13 s on 4 vCPUs (AMD EPYC).", "VASP, AM05 relaxation (52 atoms, 80 k-points, 5 steps): 13 min on 32 vCPUs (AMD EPYC).", "VASP, AM05 single point with band energies (52 atoms, 175 k-points, bands at 54 k-points): 12 min on 32 vCPUs (AMD EPYC).", "Together these used 18 vCPU-hours."]}}